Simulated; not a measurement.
{"film": "amorphous In–Ga oxide (In:Ga = 1:2)", "defect": "an oxygen vacancy", "series": "Oxygen vacancies in amorphous In–Ga oxide (In:Ga = 1:2), from site to site", "method": "Plane-wave PAW DFT in our DFT code, at the one k-point (¼, ¼, ¼) and at the film's own fixed lattice. r²SCAN found the structures, with the middle of a smooth cutoff at 330 eV in the searches and then at 540 eV. HSE06, DD-PBE0 and HISS are single points at those structures, at 510 eV. DD-PBE0 has 1/ε∞ = 0.284 of exact exchange, by the film's calculated ε∞, and HISS is a double range-separated hybrid. An even number of electrons was relaxed without spin, and then tested for a lower magnetic state in r²SCAN, but in the hybrids only at saddles with a narrow gap. \"HSE06, relaxed\" is no single point, but has each structure converged again in HSE06. At each charge DFT relaxed starting structures about the site, and for a full shell that stayed there a learned potential proposed more. The lowest form at the site was taken, which needn't be the lowest in the cell. Where hops were searched, it then settled, step by step, into any lower minimum that it reaches with its electrons kept, either over less than 0.2 eV or, if that minimum is no hop away, by a way no higher than its lowest hop. Values are for the settled form unless they say otherwise. A vacancy lies at that O site of the perfect film which is left over when all O are matched to those by the least movement, so it can move while trapped electrons stay on some of the same metals. An ionised one often settles at another site, and its main level then includes that move. Annealing, which wasn't done, would let an ionised one find lower sites and the glass close up further about it, and so raise its levels. A formation energy has the Fermi level at the conduction edge, counts O from ½O₂ and H from ½H₂ at rest, and has Kumagai and Oba's correction for a charge's images. A level (q/q′) is the Fermi level at which those charges tie. Levels are counted from the same method's conduction edge in the perfect cell, with its atoms at rest, so a negative one is in the gap and a positive one in the band. That edge is at Γ, from a 2×2×2 mesh. Electrons that spread over more than a quarter of the atoms are the band's, and give no value. Atoms' shares and charges, lengths and harmonic wavenumbers are r²SCAN's. A free energy adds the ideal gas and three modes for each atom that comes or goes, and no other change in the film's vibrations or edges. To see whether the glass itself had relaxed, each full shell's form was undone, with any missing O put back in the best of up to 25 holes. A form one hop away wasn't, and may include such a gain. It's the end of one of the lowest few hops, and others may end lower. In, Ga and Zn count as bonded to O within 2.65, 2.35 and 2.5 Å, and to H within 2.45, 2.2 and 2.25. A bond to O is broken or made if it passes that by 0.15 Å on both sides. Coordinates are in Å from the O, the vacant site, the H or the middle of two H.", "film's_making": "The film is modelled by 8 cubic, periodic and stoichiometric cells of 180 atoms, with no surface and no hydrogen of their own. A learned potential cooled each from a melt, at 10 K/ps from 1,900 to 700 K, at no pressure. r²SCAN relaxed the cells to zero pressure, though a cube keeps a shear stress of about 1 GPa, and aged them: it put a vacancy (neutral, and +2) or a proton at each O, or a hydride beside each metal atom, relaxed, undid that and relaxed again, and kept any form that was over 0.04 eV lower with no O–O or metal–metal bond. A wider search can still find lower ones. A sputtered or ALD film isn't made so, and its structure may differ.", "known_errors": "At 34 sites r²SCAN's search was repeated with twice the effort and another seed. Of their 60 forms, 49 kept their energy within 0.05 eV. Seven came out lower, by up to 0.4 eV (about 30% of r²SCAN's gap), and four higher, by up to 0.75. Forms in five compositions were relaxed again in cells eight times as large, in r²SCAN at the lower cutoff and with no new search. Some bare vacancies then gave their electrons to the band, and fell by 0.4 to 1.5 eV (30% of r²SCAN's gap or more), so the small cell can hold forms that a film wouldn't. They were all three neutral ones whose filled level lay within 0.3 eV of the conduction edge, three of 13 from there to 0.7, and seven of nine at +1 within 0.6, but none of 13 deeper forms. With electrons kept at the defect, 39 levels moved by 0.05 eV (root mean square; 4% of that gap), and 81 formation energies by 0.06, but 20 others, in which more than five atoms move over 0.5 Å, by 0.18 (15%). At the same structures, 16 r²SCAN levels differed in VASP by 0.04 eV, and 40 formation energies by 0.07 (root mean squares; 3 and 5% of the gap). From each method's conduction edge, 29 levels lay on average 0.57 eV higher in r²SCAN than in the RPA with G₀W₀'s edge, and 0.40 higher in HSE06 (19 and 14% of G₀W₀'s gap). DD-PBE0's and HISS's differed from the RPA's by 2 and 5% of it (root mean squares), though their gaps are 17% wider. Where the ionised vacancy barely stays at its site, how far it settles depends on the search. ", "lab_check": "We found no measured thermodynamic level or formation energy of this defect in an amorphous film, so those and their trends with composition are unchecked. In crystalline ZnO, each method makes the vacancy deep, with no stable +1 charge, as is observed. Its filled level's depth there was 32% (1.0 eV) less than its absorption peak's energy in HSE06, which misses our bar of 0.8 eV, and 9 to 11% less in DD-PBE0 and HISS. With no bar set, 53 neutral vacancies' filled levels in amorphous InGaZnO₄ were compared with the mean optical depths of states in two sorts of transistor, which were put down to vacancies only by comparison with DFT. On average HSE06's were 17 and 31% too shallow, DD-PBE0's 36 and 13% too deep, and HISS's within 15%. HSE06's gap of amorphous InGaZnO₄ is 21% under measured ones, and DD-PBE0's and HISS's are 8 to 9% over.", "cell": {"atoms": "In24 Ga48 O108", "side_Å": 12.97, "film's_density_g/cm³": 5.82}, "site": "cell 3, site 99 (Ga3), an O that was chosen at random, apart from its cell's others", "that_O_in_the_perfect_film": {"its_metals_(and_how_many_O_each_has)": "Ga at 1.88 Å (4 O), Ga at 1.91 Å (4 O), Ga at 1.95 Å (4 O)", "Bader_charge_e": -1.33, "electron's_potential_energy_over_the_mean_at_O_eV": -0.55, "atoms_within_3.5_Å_xyz": "O 0.00 0.00 0.00; Ga 1.09 -1.44 -0.50; Ga 0.54 1.83 0.04; Ga -1.82 0.02 0.69; O -2.15 1.69 0.02; O -1.34 -0.23 2.45; O 0.21 -2.14 -1.97; O 2.74 -0.67 -0.85; O 0.09 2.43 1.67; O 2.34 -0.02 2.11; O 0.23 2.78 -1.49; O 2.40 2.07 0.15; In 0.58 0.95 3.02; O -0.63 0.73 -3.13; O -1.45 -2.96 0.19; O 1.53 -2.96 0.45; Ga 3.30 0.43 0.55; In -1.79 2.04 -2.01; O -3.26 -1.03 0.11"}, "cell's_gap_eV": {"r²SCAN": 1.88, "HSE06": 2.96, "DD-PBE0": 3.99, "HISS": 3.95, "HSE06, relaxed": 3.03}, "calculated_static_permittivity_in_the_correction": 12.8, "charges": [{"charge": "+2", "starting_structures": "30, of which 7 went to another place or bonding", "film's_change": {"furthest_move": "O by 1.27 Å", "move_over_0.5_Å": "3 O and 2 Ga", "bonds_broken": "3 In–O", "bonds_made": "3 Ga–O"}, "atoms_within_3.5_Å_xyz": "O -1.15 0.99 -0.26; Ga 0.37 2.05 0.03; Ga 1.45 -1.84 -0.71; Ga -2.25 0.31 1.07; O -1.15 -0.38 2.37; O 0.23 -2.08 -1.99; O 2.71 -0.59 -0.89; O 2.20 -0.05 2.05; O 2.24 2.04 0.15; O 0.11 2.58 1.73; In 0.48 0.99 3.01; O -1.44 -2.95 0.22; Ga 3.21 0.47 0.57; O 0.15 2.94 -1.54; O -0.60 0.72 -3.21; In -1.77 1.99 -2.07", "formation_energy_eV": {"r²SCAN": 4.13, "HSE06": 4.32, "DD-PBE0": 5.25, "HISS": 5.44, "HSE06, relaxed": 4.39}, "of_which_the_images'_correction_in_r²SCAN_eV": 0.38, "a_lower_form_one_hop_away": {"hop": "the vacancy moves", "barrier_in_r²SCAN_eV": 0.37, "formation_energy_eV": {"r²SCAN": 2.94, "HSE06": 3.15, "DD-PBE0": 4.09, "HISS": 4.38, "HSE06, relaxed": 3.18}}}, {"charge": "+1", "starting_structures": "4, of which 1 gave electrons to the conduction band and 1 trapped their charge elsewhere in the film", "trapped_electrons": {"of_the_highest_filled_level": "Ga with 3 O has 35% (and gains 0.49 e)"}, "film's_change": {"furthest_move": "O by 1.19 Å", "move_over_0.5_Å": "3 O and 1 Ga", "bonds_broken": "3 In–O", "bonds_made": "3 Ga–O"}, "trapped_electrons'_Kohn–Sham_level_eV": {"r²SCAN": -0.3, "HSE06": -0.69, "DD-PBE0": -1.56, "HISS": -1.19, "HSE06, relaxed": -0.86}, "formation_energy_eV": {"r²SCAN": 4.39, "HSE06": 4.48, "DD-PBE0": 5.0, "HISS": 5.32, "HSE06, relaxed": 4.5}, "of_which_the_images'_correction_in_r²SCAN_eV": 0.08}, {"charge": "0", "starting_structures": "28, of which 2 gave electrons to the conduction band", "trapped_electrons": {"of_the_highest_filled_level": "Ga with 3 O has 25% (and gains 0.71 e), Ga with 4 O has 17% (and gains 0.45 e)", "closest_of_those_metals": "Ga–Ga at 2.68 Å, against 3.36 in the perfect film"}, "film's_change": {"furthest_move": "O by 1.01 Å", "move_over_0.5_Å": "3 O and 1 Ga", "bonds_broken": "2 In–O", "bonds_made": "3 Ga–O"}, "atoms_within_3.5_Å_xyz": "Ga 0.47 1.45 -0.09; Ga 1.11 -1.13 -0.43; O -1.49 1.15 -0.25; Ga -2.37 0.33 1.10; O -1.23 -0.42 2.35; O 0.25 -2.03 -1.89; O 0.23 2.35 1.56; O 0.28 2.70 -1.53; In 0.49 0.86 2.96; O 2.97 -0.73 -0.84; O 2.35 -0.02 2.16; O 1.52 -2.82 0.44; O 2.50 2.04 0.07; O -1.52 -2.96 0.19; O -0.61 0.73 -3.20; Ga 3.28 0.42 0.60; In -1.76 2.04 -2.08", "trapped_electrons'_Kohn–Sham_level_eV": {"r²SCAN": -0.86, "HSE06": -1.47, "DD-PBE0": -2.39, "HISS": -2.06, "HSE06, relaxed": -1.47}, "formation_energy_eV": {"r²SCAN": 4.31, "HSE06": 4.2, "DD-PBE0": 4.3, "HISS": 4.78, "HSE06, relaxed": 4.17}, "a_lower_form_one_hop_away": {"hop": "the vacancy moves", "barrier_in_r²SCAN_eV": 0.76, "formation_energy_eV": {"r²SCAN": 3.51, "HSE06": 3.28, "DD-PBE0": 3.33, "HISS": 3.61, "HSE06, relaxed": 3.28}}}], "level_(+2/0)_from_the_conduction_edge_eV": {"r²SCAN": 0.09, "HSE06": -0.06, "DD-PBE0": -0.47, "HISS": -0.33, "HSE06, relaxed": -0.11}, "that_level_with_the_lower_forms_one_hop_away_eV": {"r²SCAN": 0.29, "HSE06": 0.06, "DD-PBE0": -0.38, "HISS": -0.39, "HSE06, relaxed": 0.05}, "stable_charge_at_the_conduction_edge,_before_any_hop": {"r²SCAN": "+2", "HSE06": "0", "DD-PBE0": "0", "HISS": "0", "HSE06, relaxed": "0"}, "those_methods_agree_on_it": false, "levels_with_every_charge_at_the_chosen_site_eV": {"(+2/+1)": {"r²SCAN": 0.26, "HSE06": 0.16, "DD-PBE0": -0.25, "HISS": -0.12, "HSE06, relaxed": 0.12}, "(+1/0)": {"r²SCAN": -0.08, "HSE06": -0.28, "DD-PBE0": -0.7, "HISS": -0.54, "HSE06, relaxed": -0.33}}, "correlation_energy_U_there,_the_second_electron's_level_less_the_first's_eV": {"r²SCAN": -0.35, "HSE06": -0.44, "DD-PBE0": -0.45, "HISS": -0.42, "HSE06, relaxed": -0.45}, "notes": ["At charge +1, in r²SCAN, the highest filled level lies over the conduction edge or within 0.6 eV of it, so in a larger cell the band may take its electrons.", "In HSE06 and relaxed HSE06, the other charge is the stable one after that hop."], "note_on_the_runs": "A run of rough relaxations has up to four, with the time of all and the steps of the longest.", "run_times": ["rough r²SCAN relaxations of a search, in our DFT code, 31 runs (179 to 180 atoms): 57 to 674 s each on 8 vCPUs (AMD EPYC, Intel Xeon).", "relaxations with a learned potential, and not DFT, 2 runs (179 atoms): 4 to 7 s each on one shared H100.", "r²SCAN relaxation and single point, in our DFT code, 4 runs (179 to 180 atoms): 154 to 328 s each on 8 vCPUs (AMD EPYC).", "single points in HSE06, DD-PBE0, HISS, with the search for lower states, in our DFT code, 2 runs (179 atoms): 731 to 838 s each on 16 vCPUs (AMD EPYC).", "HSE06 relaxation and single point, in our DFT code, 3 runs (179 atoms): 457 to 1,315 s each on 16 vCPUs (AMD EPYC, Intel Xeon).", "rough r²SCAN relaxations of a search, in our DFT code, 4 runs (179 atoms): 176 to 309 s each on 4 vCPUs (AMD EPYC).", "single points in HSE06, DD-PBE0, HISS, with the search for lower states, in our DFT code (179 atoms): 139 s on one H100.", "the molecule O₂ in each method, in our DFT code (2 atoms): 44 s on one H200.", "r²SCAN force constants by finite differences, in our DFT code (180 atoms): 505 s on 8 vCPUs (Intel Xeon).", "single points in HSE06, DD-PBE0, HISS, with the search for lower states, in our DFT code (180 atoms): 37 s on one H200.", "HSE06 relaxation and single point, in our DFT code (180 atoms): 19 s on one H200.", "single points in r²SCAN, HSE06, DD-PBE0, HISS, with the search for lower states, in our DFT code (180 atoms): 122 s on one H200.", "single points in HSE06, with the search for lower states, in our DFT code (180 atoms): 35 s on one H200."]}